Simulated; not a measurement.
{"formula": "Cu3ZnF8", "space_group": "P1", "property": "lattice thermal conductivity", "of": {"temperature_K": 300}, "method": {"name": "the phonons' Boltzmann equation with three-phonon, four-phonon and isotope scattering but none by spins, and wave-like tunnelling between branches, on forces from r²SCAN", "program": "The DFT code, phono3py 4.13 and FourPhonon 1.3, with our own scripts for the force constants", "known_error": "In our tests near 300 K, some in PBEsol, crystals that were too anharmonic for this method or had imaginary modes came out at 0.3 to 4 times the measured value."}, "notes": ["The crystal is taken as perfectly ordered, and any mixing of its elements on one kind of site, as in a solid solution, would usually lower the conductivity, and greatly if their masses differ widely.", "The forces are those of the antiferromagnetic state that was calculated, at 0 K. Heat that the spins carry is left out, and so is their scattering of phonons. That scattering would lower the lattice's part, above all where the spins are disordered. In our test at 300 K, MnF₂, MnO and MnTe, and NiO and Fe₂O₃ with a U, came out at 0.7 to 1.4 times their measured conductivities, but Cr₂O₃ at 3.4 times.", "An element's sites are numbered in the order in which the structure lists them.", "Wavevectors q are in the reciprocal axes of the conventional cell.", "The remaining notes are on the crystal's structure and ground state.", "r²SCAN can choose the wrong magnetic order, or give one to a crystal that really has none."], "caution": "Some of these results are doubtful; see the notes after them.", "structure": {"cell": {"a": 3.732, "b": 6.616, "c": 6.804, "alpha": 62.28, "beta": 87.82, "gamma": 82.54}, "sites": [["Cu", "1a", 0, 0, 0], ["Cu", "1a", 0.0164, 0.7887, 0.5799], ["Cu", "1a", 0.4589, 0.4767, 0.9882], ["Zn", "1a", 0.4779, 0.2714, 0.5671], ["F", "1a", 0.0653, 0.7343, 0.8769], ["F", "1a", 0.4164, 0.5259, 0.6814], ["F", "1a", 0.4688, 0.4789, 0.2594], ["F", "1a", 0.4973, 0.0246, 0.9587], ["F", "1a", 0.5651, 0.9803, 0.5359], ["F", "1a", 0.9165, 0.3044, 0.0418], ["F", "1a", 0.985, 0.2134, 0.6693], ["F", "1a", 0.9973, 0.7994, 0.3069]], "relaxed_in": "r²SCAN", "starting_structure": "a calculated one from the Alexandria database"}, "values": {"conductivity_W_per_m_K": null}, "ground_state": {"method": "r²SCAN", "program": "dft", "energy_above_hull_meV_per_atom": 76, "magnetic_order": "antiferromagnetic"}, "notes_on_the_results": {"notes": ["The conductivity isn't settled, since at 300 K the calculated widths of its phonons are on average 10.7% of their frequencies, and we trust this perturbation theory only up to 8%. The fitted force constants give no imaginary phonon.", "The solution itself came to 1.20 W/(m K), as a mean over directions. That and the figures below may be far off, and count as no values. In our tests, crystals that were too anharmonic mostly came out at 0.4 to 0.9 times their measured conductivities, but CuI at 4 times. The force constants were fitted to the forces in 142 randomly displaced supercells, with Born charges found by perturbation theory with PBEsol+U, on the crystal as relaxed in that, with a U of 7 eV on Cu.", "By direction, the solution came to 1.28 W/(m K) along a, 1.08 along b and 1.30 along c, and its principal values are 0.85, 1.26 and 1.49. The lowest lies 31° from the normal to a and c.", "The heat capacity is 2.89 MJ/(m³ K). In displacements as large as classical thermal motion's, the cubic forces are 23% of the harmonic ones. The strongest bonds set that figure, which says little of a loosely held atom. Over all the modes, most of which carry little heat, the phonons' widths are on average 10.7% of their frequencies. Four-phonon collisions make 28% of the scattering of those that carry the heat.", "Half of the heat is carried by phonons below 44 cm⁻¹, and nine tenths below 256, in a spectrum that reaches 633. Half is carried by free paths of over 4.1 nm, in modes that hold 0.80% of the heat capacity. Half is carried by phonons that are faster than 2.1 km/s, and half by those that live longer than 1.7 ps. These medians follow whichever modes still carry the heat, so more scattering can raise them.", "By frequency, in steps of 50 cm⁻¹ from zero, the shares of the heat are 56, 16, 6, 7, 5, 4 and 3%, with 4% above 350. By branch, counted from the lowest at each wavevector, the first 6 carry 19, 24, 20, 3, 2 and 2%, and the other 30 together 29%.", "These are the 8 modes with the largest shares of the heat on this mesh of 637 wavevectors, each with its number of equivalent wavevectors, its frequency, speed and lifetime, and their joint share: branch 3 at q = (0, 1/7, 1/7), ×2, 39 cm⁻¹, 4.7 km/s, 5.8 ps, 3.6%; branch 3 at q = (0, 1/7, 0), ×2, 30 cm⁻¹, 4.3 km/s, 6.3 ps, 3.4%; branch 1 at q = (1/13, 0, 0), ×2, 14 cm⁻¹, 2.2 km/s, 20 ps, 2.7%; branch 2 at q = (0, 1/7, 0), ×2, 18 cm⁻¹, 2.2 km/s, 16 ps, 2.3%; branch 2 at q = (0, 1/7, 1/7), ×2, 21 cm⁻¹, 3.0 km/s, 8.6 ps, 2.3%; branch 2 at q = (0, 0, 1/7), ×2, 14 cm⁻¹, 2.1 km/s, 18 ps, 2.2%; branch 1 at q = (0, 1/7, 0), ×2, 16 cm⁻¹, 3.2 km/s, 6.8 ps, 1.9%; branch 3 at q = (0, 0, 1/7), ×2, 37 cm⁻¹, 4.2 km/s, 3.6 ps, 1.8%. The modes nearest Γ also stand for the longer waves that the mesh misses, so their shares, and those of the lowest frequencies, depend on the mesh. The four-phonon rates are sampled at random, so the lifetime and share of a mode that is scattered mostly that way can be far off.", "It would be 22% higher without four-phonon scattering, the same with one isotope of each element, and the same by relaxation times. Tunnelling between modes gives 52% of it, or 0.62 W/(m K), which is left out of the shares of the heat above. Our own correction for the longest sound waves, which phono3py's mesh samples poorly, gives 7% of the conductivity. In grains of 100 nm, whose walls scatter every phonon, it is 1.14 W/(m K), or 95% as much. That includes 0.62 W/(m K) of tunnelling, which was calculated again with the walls' scattering added to the modes' widths. Of the heat in those grains, tunnelling aside, half is carried below 48 cm⁻¹ and nine tenths below 271, and the lowest three branches carry 60%. With tunnelling, the conductivity within such a grain is 1.23 W/(m K) along a, 1.01 along b and 1.23 along c. Tunnelling isn't calculated again for the mean values without four-phonon scattering and with one isotope of each element, but is held at 0.62 W/(m K).", "By the fitted force constants, the lowest optical mode at Γ is 77 cm⁻¹, with 68% of its kinetic energy on Cu (48% on Cu3 and 15% on Cu2) and 28% on F (19% on F3); and the lowest mode of the waves that double the cell, at q = (0, 0, 1/2), is 23 cm⁻¹, with 44% of its kinetic energy on F, 35% on Cu (24% on Cu1) and 22% on Zn. Under 40 cm⁻¹ the fit can be off by tens of cm⁻¹, and can hide a weak instability. A mode can be low because its atoms are heavy, so these shares needn't show which atom is held most loosely.", "At 300 K its phonons are strongly damped. Heat then also shifts their frequencies, which is left out, and can change the value by a third or more.", "A separate calculation of its harmonic spectrum, by frozen waves, found no imaginary mode at its own wavevectors.", "The remaining notes are on the crystal's structure and ground state.", "The crystal's relaxation began in space group Cm with 12 atoms in the primitive cell, and didn't keep that symmetry.", "Without a U, the gap in r²SCAN of a compound with moments on an open d shell can be several times too narrow."]}, "run_times": {"this_property": ["Drawing of randomly displaced supercells: 4 s on 4 vCPUs (AMD EPYC).", "r²SCAN single point, 146 runs (spin-polarised): from 19 s (96 atoms, 4 k-points) to 4.9 min (120 atoms, 9 k-points) on 16 vCPUs, summing to 4.2 h.", "PBEsol+U single point, 3 runs (24 atoms, spin-polarised): from 14 s (36 k-points) to 1.7 min (150 k-points) on 16 vCPUs (Intel Xeon), summing to 2.2 min.", "PBEsol+U single point, 2 runs (24 atoms, 3×3×3 k-mesh, spin-polarised, light settings): 41 to 75 s each on 4 vCPUs (Intel Xeon).", "PBEsol+U search for the lowest filling of the orbitals, 2 runs (24 atoms, spin-polarised, light settings): 49 s (8 k-points) and 2.5 min (12 k-points) on 4 vCPUs (Intel Xeon).", "PBEsol+U relaxation, 2 runs (24 atoms, 36 k-points, spin-polarised): 33 s (2 steps) and 92 s (15 steps) on 16 vCPUs (Intel Xeon).", "PBEsol+U single point with band energies, 3 runs (24 atoms, 150 k-points, spin-polarised): from 66 s (bands at 59 k-points) to 2.3 min (bands at 126 k-points) on 16 vCPUs, summing to 4.7 min.", "PBEsol+U DFPT permittivity and Born charges with their ground state (24 atoms, 4×4×4 k-mesh, further k-points of its own for the field's response, spin-polarised): 5.8 min on 16 vCPUs (Intel Xeon).", "phono3py and FourPhonon, phonon Boltzmann transport with three-phonon scattering and randomly sampled four-phonon processes, after a fit of force constants to given forces (12 atoms, 637 three-phonon q-points): 18 min on 16 vCPUs (AMD EPYC).", "Together these used 76 vCPU-hours."]}}